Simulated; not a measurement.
{"formula": "CaLaGa3O7", "space_group": "P2_1", "property": "relaxed structure and formation energy", "method": {"name": "r²SCAN", "program": "dft", "known_error": "On oxides and halides in our tests, it missed measured formation enthalpies by 0.07 eV per atom and volumes by 1% on average. Its competing phases and elements may have used any of our builds. Put on one zero, their energies agreed within 0.13 meV per atom in nine of ten, but about one magnetic run in fifty ended in another state."}, "notes": ["A learned potential took the relaxation's first steps, and DFT finished it. No distortion of lower symmetry was looked for, except any that an order of spins or orbitals brings, so the crystal may be unstable against one.", "The hull is built from a list of measured and predicted phases of these elements, in the same method. Most of those were relaxed by a learned potential and then loosely by DFT, which in a few left the potential's cell as it was.", "A label such as Ga1 counts that element's sites, in the structure's order.", "The gap in r²SCAN is typically 20 to 30% too narrow, by our tests."], "structure": {"cell": {"a": 5.274, "b": 7.948, "c": 7.948, "beta": 89.73}, "sites": [["Ca", "2a", 0.0275, 0, 0.4226], ["La", "2a", 0.0006, 0.1817, 0.9047], ["Ga", "2a", 0.463, 0.4862, 0.8848], ["Ga", "2a", 0.4714, 0.1989, 0.598], ["Ga", "2a", 0.495, 0.3421, 0.2401], ["O", "2a", 0.1877, 0.6973, 0.3864], ["O", "2a", 0.1958, 0.9766, 0.1085], ["O", "2a", 0.2769, 0.4154, 0.0751], ["O", "2a", 0.2997, 0.0092, 0.6778], ["O", "2a", 0.2992, 0.6898, 0.866], ["O", "2a", 0.3033, 0.3602, 0.7242], ["O", "2a", 0.309, 0.2285, 0.3968]], "relaxed_in": "r²SCAN", "before_relaxation": {"source": "a guess, made by putting other elements into another crystal's structure, and relaxing or resizing it with learned potentials", "space_group": "P2_1", "cell": {"a": 5.274, "b": 7.943, "c": 7.945, "beta": 90.08}, "sites": [["Ca", "2a", 0.0254, 0, 0.4216], ["La", "2a", 0.0002, 0.1806, 0.9049], ["Ga", "2a", 0.4631, 0.4861, 0.8858], ["Ga", "2a", 0.4697, 0.1988, 0.5987], ["Ga", "2a", 0.4963, 0.3415, 0.2419], ["O", "2a", 0.1891, 0.6967, 0.3873], ["O", "2a", 0.1958, 0.9758, 0.1092], ["O", "2a", 0.2787, 0.4161, 0.076], ["O", "2a", 0.297, 0.0087, 0.6767], ["O", "2a", 0.2971, 0.689, 0.8633], ["O", "2a", 0.3007, 0.3581, 0.7268], ["O", "2a", 0.3051, 0.2312, 0.3976]]}}, "values": {"formation_energy_eV_per_atom": -2.673, "energy_above_hull_meV_per_atom": 0, "cohesive_energy_eV_per_atom": 5.54, "band_gap_eV": 3.96, "gap_is_direct": true, "least_direct_gap_eV": 3.96, "density_g_per_cm3": 4.99, "volume_Å3_per_atom": 13.88, "magnetic_order": "none", "dimensions_of_bonding": 3, "is_polar": true, "nearest_neighbours_Å": {"Ga–O": 1.8, "Ca–O": 2.35, "La–O": 2.41}, "neighbours": {"Ca": "8 O (6 at 2.35 to 2.65 and 2 at 3.14 to 3.25 Å) and 1 Ga at 3.15 Å [1 more O at 3.87 Å]", "La": "8 O at 2.41 to 2.76 Å", "Ga1, Ga2 and Ga3": "4 O at 1.80 to 1.89 Å [GaO₄ tetrahedron, angles 95 to 122°]", "O1": "1 Ga at 1.80 Å, 2 Ca at 2.46 and 2.57 Å and 1 La at 2.53 Å", "O2": "1 Ga at 1.80 Å, 2 La at 2.52 and 2.56 Å and 1 Ca at 2.65 Å", "O3": "2 Ga at 1.84 and 1.89 Å (110° apart) and 2 La at 2.58 and 2.73 Å", "O4 and O6": "2 Ga at 1.83 to 1.87 Å (115 to 122° apart), 1 Ca at 2.38 to 2.49 Å and 1 La at 2.57 to 2.76 Å", "O5": "2 Ga at 1.83 and 1.84 Å (110° apart), 1 La at 2.41 Å and 1 Ca at 3.25 Å", "O7": "2 Ga at 1.82 and 1.83 Å (114° apart) and 2 Ca at 2.35 and 3.14 Å"}, "shortest_distances_of_other_pairs_Å": {"Ga–Ga": 3.01, "La–Ga": 3.34, "Ca–La": 3.63}, "lowest_mixture_of_other_formulas": [{"formula": "CaGa2O4", "space_group": "Pna2_1", "share_of_atoms": 0.583, "formation_energy_eV_per_atom": -2.459, "structure_is_from": "the Materials Project"}, {"formula": "LaGaO3", "space_group": "Pnma", "share_of_atoms": 0.417, "formation_energy_eV_per_atom": -2.966, "structure_is_from": "the Materials Project"}], "energy_above_that_mixture_meV_per_atom": -3}, "notes_on_the_results": {"notes": ["Through its 8 O, Ca shares a face with 1 La, edges with 2 Ca, 2 La and 3 Ga, and corners with 7 Ga. Through its 8 O, La shares a face with 1 Ca, edges with 2 Ca, 2 La and 3 Ga, and corners with 7 Ga. Through its 4 O, Ga1 shares edges with 1 Ca and 2 La, and corners with 1 Ca, 2 La and 3 Ga (Ga–O–Ga 110 to 122°). Through its 4 O, Ga2 shares edges with 2 Ca and 1 La, and corners with 2 Ca, 1 La and 3 Ga (Ga–O–Ga 114 to 122°). Through its 4 O, Ga3 shares corners with 4 Ca, 4 La and 4 Ga (Ga–O–Ga 110 to 115°).", "The formation energy is relative to fcc Ca, double hcp La, α-Ga and O₂ molecules.", "Learned potentials relaxed some other structures of this formula and put them higher, and DFT didn't calculate them, so one may still be lower. The nearest is in space group Cmm2, and is estimated to lie about 5 meV per atom higher.", "The relaxed crystal is itself among the listed phases, one built by analogy with a form of CaLaAl₃O₇.", "No moments survive from a start with parallel spins.", "The band gap is direct, at Γ."]}, "run_times": {"relaxation_and_ground_state": ["The learned potential PET-MAD, first guess at the structure, which DFT may not use (24 atoms): 17 s on 4 vCPUs (AMD EPYC).", "r²SCAN single point (24 atoms, 24 k-points, spin-polarised): 30 s on 4 vCPUs (AMD EPYC).", "r²SCAN single point (24 atoms, 126 k-points): 18 s on 16 vCPUs (AMD EPYC).", "r²SCAN relaxation (24 atoms, 24 k-points, 5 steps): 12 s on 16 vCPUs (AMD EPYC).", "r²SCAN single point with band energies (24 atoms, 24 k-points, bands at 73 k-points): 21 s on 16 vCPUs (AMD EPYC).", "r²SCAN single point with band energies (24 atoms, 24 k-points, bands at 5 k-points): 12 s on 4 vCPUs (AMD EPYC).", "Together these used 18 vCPU-minutes."]}}